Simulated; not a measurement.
{"formula": "Rb4AgCu3F12", "space_group": "I4/mmm", "property": "a calculation that gave no result", "of": {"calculation": "a fit to the energies of spin orders", "settings": {"transition": "Néel"}}, "method": {"name": "a fit to the energies of spin orders, for the crystal as relaxed in r²SCAN+U (U = 3 eV on Cu)", "program": "The DFT code for the ground state"}, "notes": ["The remaining notes are on the crystal's structure and ground state.", "r²SCAN+U can choose the wrong magnetic order, or give one to a crystal that really has none.", "Where Cu is beyond divalent, the gap and the moments can be false: r²SCAN with a U gave both to LaCuO₃, whose films are paramagnetic metals (Wang et al., arXiv:2504.07369, 2025).", "With a U, an order of the d orbitals can distort a crystal far more than it really does."], "caution": "The crystal's structure or ground state is in some doubt; see the notes after the results.", "structure": {"cell": {"a": 8.392, "c": 8.286}, "sites": [["Rb", "8f", 0.25, 0.25, 0.25], ["Ag", "2a", 0, 0, 0], ["Cu", "2b", 0, 0, 0.5], ["Cu", "4c", 0, 0.5, 0], ["F", "4d", 0, 0.5, 0.25], ["F", "4e", 0, 0, 0.2469], ["F", "8i", 0.2773, 0, 0], ["F", "8j", 0.2685, 0.5, 0]], "relaxed_in": "r²SCAN+U (U = 3 eV on Cu)", "starting_structure": "a calculated one from the Alexandria database"}, "ground_state": {"method": "r²SCAN+U", "program": "dft", "energy_above_hull_meV_per_atom": 10, "magnetic_order": "antiferromagnetic"}, "notes_on_the_results": {"notes": ["The calculation in r²SCAN+U (U = 3 eV on Cu) gave no ordering temperature. The couplings were to be fitted to the energies of collinear orders. 11 runs were made, in cells of up to 40 atoms, of which 3 are left out, for moments that changed their sizes or directions. The k-meshes have 36 points. That leaves too few to fix the couplings, so there are no values. Spins that turn over or change size with their order don't follow a Heisenberg model.", "The remaining notes are on the crystal's structure and ground state.", "The crystal's relaxation began in space group Im-3m with 20 atoms in the primitive cell, and didn't keep that symmetry.", "The crystal has moments on Ag, which has no U, and in our tests on such compounds the gap in r²SCAN+U was typically a third of HSE06's."]}, "run_times": {"this_calculation": ["r²SCAN+U single point, 11 runs (40 atoms, 36 k-points, spin-polarised): 14 to 55 s each on 16 vCPUs (Intel Xeon), summing to 5.8 min."]}}